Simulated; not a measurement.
{"formula": "MgSeO4", "space_group": "Cmcm", "property": "electric field gradients and quadrupole couplings", "method": {"name": "r²SCAN", "program": "dft", "known_error": "In our tests on 74 crystals, 83 quadrupole couplings of various elements lay typically 10% from the measured ones, and within 25% four times in five, though small ones can be far off."}, "notes": ["The gradients are for atoms at rest. Vzz is the tensor's principal value of largest size. A coupling is the size of eQVzz/h, for the isotope's tabulated quadrupole moment Q (Stone, IAEA, INDC(NDS)-0833, 2021). A site's number counts its element's sites in the structure's order.", "The remaining notes are on the crystal's structure and ground state.", "The gap in r²SCAN is typically 20 to 30% too narrow, by our tests."], "caution": "Some of these results are doubtful; see the notes after them.", "values": {"sites": {"Mg": {"Vzz_1e21_V_per_m2": -1.44, "asymmetry": 0.28, "Vzz_axis": "towards a neighbouring O", "isotope": "25Mg", "quadrupole_coupling_size_MHz": 6.95, "highest_NQR_line_MHz": 2.05}, "Se": {"Vzz_1e21_V_per_m2": -1.98, "asymmetry": 0.96}, "O1": {"Vzz_1e21_V_per_m2": 17.9, "asymmetry": 0.2, "isotope": "17O", "quadrupole_coupling_size_MHz": 11.1, "highest_NQR_line_MHz": 3.3}, "O2": {"Vzz_1e21_V_per_m2": 17.3, "asymmetry": 0.21, "isotope": "17O", "quadrupole_coupling_size_MHz": 10.7, "highest_NQR_line_MHz": 3.19}}}, "structure": {"cell": {"a": 5.44, "b": 8.198, "c": 6.503}, "sites": [["Mg", "4a", 0, 0, 0], ["Se", "4c", 0, 0.3517, 0.25], ["O", "8f", 0, 0.2444, 0.0406], ["O", "8g", 0.2472, 0.4717, 0.25]], "relaxed_in": "r²SCAN", "starting_structure": "a calculated one from the Materials Project"}, "ground_state": {"method": "r²SCAN", "program": "dft", "energy_above_hull_meV_per_atom": 0, "magnetic_order": "none"}, "notes_on_the_results": {"notes": ["Where the asymmetry is near 1, Vzz's sign and axis say little."]}, "run_times": {"this_property": ["r²SCAN single point with electric field gradients (12 atoms, 320 k-points): 11 s on 4 vCPUs (AMD EPYC)."]}}